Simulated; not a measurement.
{"formula": "C22H26CuF6N6O2Si", "space_group": "P-1", "property": "effective masses", "method": {"name": "r²SCAN+rVV10 without spin–orbit coupling or phonons, as the bare bands' conductivity masses, averaged over each edge's carriers at 300 K", "program": "The DFT code and BoltzTraP2 26.3.1"}, "notes": ["A carrier's mass is the harmonic mean over directions.", "The distance to the next band is the least at one k-point, among the states within 0.1 eV of the edge.", "A density-of-states mass is that of one band with both spins which would hold as many carriers.", "The moments are held in their order, which a real crystal may have lost at 300 K. Another order, even of nearly the same energy, can halve or double a heavy mass.", "Values are capped at 50 mₑ. A heavier mass is only rough, and the interpolation's noise can make it far too light.", "Coordinates of k are in the reciprocal axes of the conventional cell.", "The remaining notes are on the crystal's structure and ground state.", "Without a U, the gap in r²SCAN+rVV10 of a compound with moments on an open d shell can be several times too narrow.", "r²SCAN+rVV10 can choose the wrong magnetic order, or give one to a crystal that really has none."], "caution": "Some of these results are doubtful; see the notes after them.", "structure": {"cell": {"a": 7.884, "b": 8.312, "c": 9.763, "alpha": 112.2, "beta": 90.78, "gamma": 100.58}, "sites": [["N", "2i", 0.1255, 0.0559, 0.8413], ["N", "2i", 0.2063, 0.908, 0.0335], ["N", "2i", 0.2421, 0.7994, 0.7785], ["H", "2i", -0.0004, 0.4581, 0.1584], ["H", "2i", 0.0372, 0.4783, 0.3447], ["H", "2i", 0.0604, 0.3007, 0.9018], ["H", "2i", 0.1612, 0.3473, 0.6742], ["H", "2i", 0.2045, 0.5707, 0.2596], ["H", "2i", 0.2002, 0.0169, 0.2598], ["H", "2i", 0.25, 0.3024, 0.2466], ["H", "2i", 0.2754, 0.1093, 0.4841], ["H", "2i", 0.2873, 0.7044, 0.694], ["H", "2i", 0.3024, 0.8364, 0.5314], ["H", "2i", 0.4118, 0.852, 0.3113], ["H", "2i", 0.4478, 0.6185, 0.8397], ["H", "2i", 0.47, 0.3576, 0.9031], ["Cu", "1a", 0, 0, 0], ["Si", "1h", 0.5, 0.5, 0.5], ["C", "2i", 0.0962, 0.4599, 0.2405], ["C", "2i", 0.1141, 0.2022, 0.8157], ["C", "2i", 0.1666, 0.2264, 0.69], ["C", "2i", 0.2003, 0.933, 0.7437], ["C", "2i", 0.2304, 0.0906, 0.5824], ["C", "2i", 0.246, 0.9418, 0.6076], ["C", "2i", 0.2585, 0.9266, 0.1714], ["C", "2i", 0.2794, 0.8051, 0.9179], ["C", "2i", 0.3747, 0.8357, 0.1992], ["C", "2i", 0.3946, 0.7027, 0.9364], ["C", "2i", 0.4405, 0.7181, 0.0781], ["O", "2i", 0.1514, 0.2951, 0.1816], ["F", "2i", 0.2933, 0.5138, 0.5436], ["F", "2i", 0.4255, 0.2963, 0.3618], ["F", "2i", 0.4784, 0.5964, 0.3787]], "relaxed_in": "r²SCAN+rVV10", "starting_structure": "a measured one from the Crystallography Open Database"}, "values": {"electron_mass_mₑ": "over 50", "electron_masses_by_direction_mₑ": {"at 3° from c": "over 50", "at 4° from a": "over 50", "normal to the ac plane": "over 50"}, "electron_density_of_states_mass_mₑ": 12, "effective_density_of_conduction_states_at_300_K_per_cm3": 1.1e+21, "conduction_bottom_at": "zone-boundary point k = (0, 0.5, −0.5)", "distance_to_the_next_conduction_band_of_its_spin_eV": 1.12, "distance_to_the_conduction_bottom_of_the_other_spin_eV": 1.1, "hole_mass_mₑ": "over 50", "hole_masses_by_direction_mₑ": {"at 11° from [1−10]": "over 50", "at 5° from [110]": "over 50", "at 8° from the normal to the ab plane": "over 50"}, "hole_density_of_states_mass_mₑ": 14, "effective_density_of_valence_states_at_300_K_per_cm3": 1.3e+21, "valence_top_at": "zone-boundary point k = (0.5, −0.5, 0)", "distance_to_the_next_valence_band_of_its_spin_eV": 0.11, "distance_to_the_valence_top_of_the_other_spin_eV": 0.1}, "ground_state": {"method": "r²SCAN+rVV10", "program": "dft", "energy_above_hull_meV_per_atom": 207, "magnetic_order": "ferromagnetic", "kind_of_order_is_decided_in_this_method": false}, "notes_on_the_results": {"notes": ["Electrons, whose edge lies at the zone-boundary point k = (0, 0.5, −0.5): 130 mₑ at 3° from c, 160 at 4° from a and 6600 normal to the ac plane, with a harmonic mean of 210. Their density-of-states mass, that of one band with both spins which would hold as many carriers as all their valleys do, is 12.3 mₑ. At the edge's own wavevector, the next band of its spin lies 1.24 eV higher. Among the states within 0.1 eV of the edge, that vertical distance falls to about 1.12 eV. The other spin's edge lies about 1.10 eV higher.", "Holes, whose edge lies at the zone-boundary point k = (0.5, −0.5, 0): 180 mₑ at 11° from [1−10], 750 at 5° from [110] and 900 at 8° from the normal to the ab plane, with a harmonic mean of 380. Their density-of-states mass, that of one band with both spins which would hold as many carriers as all their valleys do, is 13.8 mₑ. At the edge's own wavevector, the next band of its spin lies 0.19 eV lower. Among the states within 0.1 eV of the edge, that vertical distance falls to about 0.11 eV. The other spin's edge lies about 0.10 eV lower.", "HSE06 puts the conduction bottom at zone-boundary point k = (0, 0, 0.5), so the electrons' masses may differ from these.", "HSE06 puts the valence top at zone-boundary point k = (0.5, −0.5, 0.5), so the holes' masses may differ from these.", "The gap of these bands, 1.85 eV, is well under HSE06's, 3.36, but HSE06 can overstate the gaps of such compounds, so either may be the nearer.", "The remaining notes are on the crystal's structure and ground state.", "The magnetic order is undecided, since the lowest states are too close to rank with confidence. The spins lie 7.9 Å or more apart and hardly couple, so they would be paramagnetic at all but the lowest temperatures."], "on_the_method": {"known_error": "We have no test on magnets or on crystals of molecules or on bands as narrow as its electrons' and holes', whose masses depend strongly on the functional, and whose real carriers often hop as small polarons."}}, "run_times": {"this_property": ["r²SCAN+rVV10 single point with band energies, 4 runs (64 atoms, 80 k-points, spin-polarised): from 63 s (bands at 51 k-points) to 2.6 min (bands at 320 k-points) on 16 vCPUs (AMD EPYC), summing to 7.9 min.", "BoltzTraP2, band interpolation and Boltzmann transport (64 atoms, 7 bands, 259 irreducible k-points): 4 s on 4 vCPUs (AMD EPYC).", "Together these used 2.1 vCPU-hours."]}}